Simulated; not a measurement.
{"formula": "Na3Ba(O2)4", "space_group": "I4/mmm", "property": "optical response and colour of a metal", "method": {"name": "r²SCAN", "program": "dft", "known_error": "In our tests on 21 metals, its reflectance near 633 nm missed the measured one by 4 percentage points in the median, but by 19 to 28 in copper, TiN and AuAl₂, and in an earlier test by 38 in VN."}, "notes": ["The spectrum is that of independent particles, without local fields or spin–orbit coupling. The free electrons' damping isn't calculated, but taken as 0.1 eV. The transitions between bands are smeared by 0.1 eV, and their lifetimes, which would smooth peaks and dips, are left out.", "A reflectance is a flat surface's at normal incidence, and the colour is that of its mirror reflection in daylight. They and ε are means over polarisations. The film is free-standing and has that mean ε, and the sunlight is AM1.5G. The sphere is far smaller than the wavelength, and a value for a range is a mean over photon energy. The dip is the lowest clear local minimum from 390 to 750 nm, and its place is only rough.", "These are the figures of the magnetic order that is given, and can change much with that order. The plasma energy and colour can be far off if the moments are false.", "The lowest plasmon is taken as the first energy at which ε₁ rises through zero with an ε₂ under 2, or under 5 if that zero is sharp. The strongest peak of energy loss can lie far higher.", "The remaining notes are on the crystal's structure and ground state.", "r²SCAN can give a metal moments that are too large, or that the real one lacks, and can choose the wrong order."], "caution": "The crystal's structure or ground state is in some doubt; see the notes after the results.", "values": {"unscreened_plasma_energy_of_free_electrons_eV": 1.54, "least_unscreened_plasma_energy_over_polarisations_eV": 0.92, "polarisation_of_plasmon_and_onset": "across c", "lowest_plasmon_eV": 1.89, "interband_onset_eV": null, "width_of_clear_window_above_plasmon_eV": 8.04, "reflectance_percent": {"450 nm": 3, "550 nm": 2, "633 nm": 13, "650 nm": 25}, "permittivity_at_633_nm": {"ε1": 0.9, "ε2": 0.03}, "dip_in_reflectance": {"wavelength_nm": 520, "reflectance_percent": 2}, "interband_ε2": {"0.5 eV": 16, "0.75 eV": 5.3, "1 eV": 0.88, "1.25 eV": 0.07, "1.5 eV": 0.0, "2 eV": 0.0, "3 eV": 0.0, "5 eV": 3.1}, "colour_CIELAB": {"L*": 24, "a*": 29, "b*": 9, "C*": 31}, "sunlight_absorbed_by_an_opaque_piece_percent": 58, "daylight_through_a_10_nm_film_percent": 100, "width_of_hyperbolic_range_eV": 0.62, "absorption_of_a_small_sphere_in_water_um2_per_um3": {"400 to 700 nm": 0.26, "700 to 1350 nm": 31}, "mean_interband_ε2_from_800_to_2500_nm": 3.2}, "structure": {"cell": {"a": 6.369, "c": 8.315}, "sites": [["Na", "2a", 0, 0, 0], ["Na", "4d", 0, 0.5, 0.25], ["Ba", "2b", 0, 0, 0.5], ["O", "16m", 0.2388, 0.2388, 0.1683]], "relaxed_in": "r²SCAN", "starting_structure": "a calculated one from the Alexandria database"}, "ground_state": {"method": "r²SCAN", "program": "dft", "energy_above_hull_meV_per_atom": 49, "magnetic_order": "ferromagnetic"}, "notes_on_the_results": {"notes": ["The free electrons' plasma energy is 1.54 eV (1.8 across c and 0.9 along c). The plasmon is given for light polarised across c, where the crystal conducts best. With the transitions between bands, the lowest plasmon lies at 1.89 eV, where that polarisation's ε₁ rises through zero and ε₂, with the free electrons' part, is 0.05. By axis, the lowest plasmons are: 1.89 eV across c and 1.22 eV (a zero at 0.12 eV is too damped) along c.", "Up to 8 eV, the mean ε₂ of the transitions between bands has a local peak of 3.3 at 4.9 eV. For light polarised across c, the ε₂ of the transitions between bands is already over 1 at 0.3 eV, the lowest energy that is looked at, so no onset is given. But it falls under 1 higher up. Counting only energies below 5 eV, it stays there longest from 0.98 eV, and that stretch ends at 9.92 eV. It stays under 1 from the plasmon up to 9.92 eV, which is a clear window of 8.04 eV.", "At 633 nm, by axis, ε is 0.17 + 0.04i across c and 2.3 + 0.01i along c. Depending on the polarisation, it reflects 17% across c and 4% along c, a contrast of 12 points by the unrounded values.", "Between 0.5 and 5 eV, a small sphere of it in water absorbs with its most prominent peak at 1.23 eV, where its cross-section for each volume is 332 μm² per μm³ and ε is −3.5 + 0.26i for the polarisation that absorbs most. The sphere's plasmon needs ε₁ near −3.5 and a small ε₂.", "From 1.24 eV to 1.86 eV the crystal is hyperbolic: ε₁ is negative for one polarisation and positive for another, and in both larger in size than ε₂. The loss matters least at 1.40 eV, where ε is −2.0 + 0.13i across c and 1.0 + 0.04i along c. Its lower end is set by the positive ε₁, and just beyond it ε is 0.09 + 0.10i along c. Its upper end is set by the negative ε₁, and just beyond it ε is −0.04 + 0.05i across c.", "The remaining notes are on the crystal's structure and ground state.", "The crystal's O₂ or O₃ groups have unpaired electrons, which r²SCAN spreads into a band. The superoxides of K, Rb and Cs are really insulators (Kováčik et al., 2012, arXiv:1206.1423), and this crystal may well be one too."]}, "run_times": {"this_property": ["r²SCAN single point with independent-particle optics (12 atoms, 8×8×8 k-mesh, 102 bands, k·p interpolation between the k-points, spin-polarised): 46 s on 16 vCPUs (Intel Xeon)."]}}